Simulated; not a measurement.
{"formula": "SrMgInSn2", "space_group": "I-4m2", "property": "optical response and colour of a metal", "method": {"name": "r²SCAN", "program": "dft", "known_error": "In our tests on 21 metals, its reflectance near 633 nm missed the measured one by 4 percentage points in the median, but by 19 to 28 in copper, TiN and AuAl₂, and in an earlier test by 38 in VN."}, "notes": ["The spectrum is that of independent particles, without local fields or spin–orbit coupling. The free electrons' damping isn't calculated, but taken as 0.1 eV. The transitions between bands are smeared by 0.1 eV, and their lifetimes, which would smooth peaks and dips, are left out.", "A reflectance is a flat surface's at normal incidence, and the colour is that of its mirror reflection in daylight. They and ε are means over polarisations. The film is free-standing and has that mean ε, and the sunlight is AM1.5G. The sphere is far smaller than the wavelength, and a value for a range is a mean over photon energy.", "The lowest plasmon is taken as the first energy at which ε₁ rises through zero with an ε₂ under 2, or under 5 if that zero is sharp. The strongest peak of energy loss can lie far higher. Over 8 eV ε₁ often grazes zero, so the plasmon can be many eV wide, and another zero could have counted. Its energy hasn't been tested against measurement.", "The remaining notes are on the crystal's structure and ground state.", "r²SCAN puts grey tin, the reference for Sn, about 0.1 eV per atom too far below white tin, the metal (against the real difference in Mehl et al., arXiv:2010.07168). So a metal's formation energy can be about 0.1 eV too high for each Sn atom, as our fit to measured intermetallics also finds, with a wide scatter. That changes its energy above the hull only where elemental Sn is a competing phase."], "values": {"unscreened_plasma_energy_of_free_electrons_eV": 4.41, "least_unscreened_plasma_energy_over_polarisations_eV": 3.38, "polarisation_of_plasmon_and_onset": "along c", "lowest_plasmon_eV": 11.67, "interband_onset_eV": null, "reflectance_percent": {"450 nm": 57, "550 nm": 55, "633 nm": 53, "650 nm": 53}, "permittivity_at_633_nm": {"ε1": 2.6, "ε2": 20}, "interband_ε2": {"0.5 eV": 20, "0.75 eV": 22, "1 eV": 19, "1.25 eV": 15, "1.5 eV": 20, "2 eV": 20, "3 eV": 21, "5 eV": 4.2}, "colour_CIELAB": {"L*": 79, "a*": -1, "b*": -4, "C*": 4}, "sunlight_absorbed_by_an_opaque_piece_percent": 45, "daylight_through_a_10_nm_film_percent": 21, "width_of_hyperbolic_range_eV": 0.0, "absorption_of_a_small_sphere_in_water_um2_per_um3": {"400 to 700 nm": 9.6, "700 to 1350 nm": 4.9}, "mean_interband_ε2_from_800_to_2500_nm": 19}, "structure": {"cell": {"a": 4.617, "c": 13.598}, "sites": [["Sr", "2a", 0, 0, 0], ["Mg", "2c", 0, 0.5, 0.25], ["In", "2d", 0, 0.5, 0.75], ["Sn", "4e", 0, 0, 0.3878]], "relaxed_in": "r²SCAN", "starting_structure": "a calculated one from the Alexandria database"}, "ground_state": {"method": "r²SCAN", "program": "dft", "energy_above_hull_meV_per_atom": 41, "magnetic_order": "none"}, "notes_on_the_results": {"notes": ["The free electrons' plasma energy is 4.41 eV (3.4 across c and 6.0 along c). The plasmon is given for light polarised along c, where the crystal conducts best. That polarisation's ε₁ first rises through zero at 1.47 eV, but with an ε₂ of 33 that is too damped to count as a plasmon. The lowest zero that is sharp, or has little loss, is the plasmon at 11.67 eV.", "Up to 8 eV, the mean ε₂ of the transitions between bands has a local peak of 25 at 1.7 eV. For light polarised along c, the ε₂ of the transitions between bands is already over 1 at 0.3 eV, the lowest energy that is looked at, so no onset is given. A clear window, in which it stays under 1 just above the plasmon, is looked for only where the plasmon lies under 5 eV.", "At 633 nm, by axis, ε is 11 + 16i across c and −15 + 29i along c. Depending on the polarisation, it reflects 44% across c and 70% along c, a contrast of 26 points.", "Between 0.5 and 5 eV, a small sphere of it in water absorbs with its most prominent peak at 1.00 eV, where its cross-section for each volume is 6.3 μm² per μm³ and ε is 1.7 + 11i for the polarisation that absorbs most. By 5 eV that cross-section has risen further, to 93. The sphere's plasmon needs ε₁ near −3.5 and a small ε₂.", "From 1.57 eV to 2.94 eV, ε₁ is negative for one polarisation and positive for another, and that is the widest of several such stretches. But to count as hyperbolic it has to be larger in size than ε₂ in both, and no such range is 0.05 eV wide. Within that stretch it comes nearest at 2.32 eV, where ε is 12 + 20i across c and −15 + 26i along c."]}, "run_times": {"this_property": ["r²SCAN single point with independent-particle optics (5 atoms, 400 k-points, 200-point k-mesh for the optics, 76 bands, k·p interpolation between the k-points): 42 s on 4 vCPUs (AMD EPYC)."]}}